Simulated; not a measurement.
{"formula": "Ni5AsTe2", "space_group": "I4/mmm", "property": "relaxed structure and formation energy", "method": {"name": "r²SCAN+rVV10", "program": "dft", "known_error": "On layered crystals in our tests, it missed measured formation enthalpies by 0.08 eV per atom and volumes by 1.9% on average. Its competing phases and elements may have used any of our builds. Put on one zero, their energies agreed within 0.13 meV per atom in nine of ten, but about one magnetic run in fifty ended in another state."}, "notes": ["A learned potential took the relaxation's first steps, and DFT finished it. No distortion of lower symmetry was looked for, except any that an order of spins or orbitals brings, so the crystal may be unstable against one.", "The values with spin–orbit coupling rest on a further run, with no atom moved. All the others leave it out.", "The hull is built from a list of measured and predicted phases of these elements, in the same method. Most of those were relaxed by a learned potential and then loosely by DFT, which in a few left the potential's cell as it was.", "In our tests the cohesive energies of 22 transition metals missed by 0.4 eV per atom on average, and a compound carries its elements' errors in proportion.", "The states at the Fermi level are averaged over about 0.1 eV.", "A label such as Ni1 counts that element's sites, in the structure's order.", "The formation energy is relative to ferromagnetic fcc Ni, grey As and trigonal Te.", "Our list of phases has no other structure of this formula, so none was compared."], "structure": {"cell": {"a": 3.72, "c": 18.651}, "sites": [["Ni", "2a", 0, 0, 0], ["Ni", "8g", 0, 0.5, 0.0857], ["As", "2b", 0, 0, 0.5], ["Te", "4e", 0, 0, 0.1744]], "relaxed_in": "r²SCAN+rVV10", "before_relaxation": {"source": "a calculated one from the Alexandria database", "space_group": "I4/mmm", "cell": {"a": 3.772, "c": 18.926}, "sites": [["Ni", "2a", 0, 0, 0], ["Ni", "8g", 0, 0.5, 0.0862], ["As", "2b", 0, 0, 0.5], ["Te", "4e", 0, 0, 0.1739]]}}, "values": {"formation_energy_eV_per_atom": -0.196, "energy_above_hull_meV_per_atom": 11, "cohesive_energy_eV_per_atom": 4.27, "band_gap_eV": 0.0, "states_at_fermi_level_per_eV_per_atom": 0.64, "unenhanced_sommerfeld_coefficient_mJ_per_K2_per_mol_of_atoms": 1.51, "density_g_per_cm3": 8.03, "volume_Å3_per_atom": 16.13, "magnetic_order": "none", "formation_energy_with_spin_orbit_eV_per_atom": -0.191, "band_gap_with_spin_orbit_eV": 0.0, "states_at_fermi_level_with_spin_orbit_per_eV_per_atom": 0.65, "dimensions_of_bonding": 2, "is_polar": false, "nearest_neighbours_Å": {"Ni–As": 2.45, "Ni–Ni": 2.45, "Ni–Te": 2.49}, "neighbours": {"Ni1": "8 Ni at 2.45 Å and 4 As at 2.63 Å", "Ni2": "6 Ni (2 at 2.45 and 4 at 2.63 Å), 2 As at 2.45 Å and 2 Te at 2.49 Å [NiAs₂Te₂ tetrahedron, angles 97 to 116°]", "As": "12 Ni (8 at 2.45 and 4 at 2.63 Å)", "Te": "4 Ni at 2.49 Å"}, "lowest_mixture_of_other_formulas": [{"formula": "Ni8As3", "space_group": "R-3c", "share_of_atoms": 0.458, "formation_energy_eV_per_atom": -0.223, "structure_is_by_analogy": true}, {"formula": "NiTe", "space_group": "R3m", "share_of_atoms": 0.333, "formation_energy_eV_per_atom": -0.208, "structure_is_by_analogy": true}, {"formula": "Ni3Te2", "space_group": "R32", "share_of_atoms": 0.208, "formation_energy_eV_per_atom": -0.168, "structure_is_by_analogy": true}], "energy_above_that_mixture_meV_per_atom": 11}, "notes_on_the_results": {"notes": ["Through its 4 As, Ni1 shares edges with 12 Ni, and corners with 20 Ni (Ni–As–Ni 122 to 180°). Through its 2 As and 2 Te, Ni2 shares edges with 7 Ni, and corners with 14 Ni (Ni–As/Te–Ni 97 to 180°).", "The strongest bonds, judged by their lengths, form layers, and the shortest contact between those is Te–Te at 3.86 Å.", "The Ni₃Te₂ in the mixture lies 9 meV per atom below a measured form, which is in space group P2_1/m (COD 1533591).", "The relaxed crystal is itself among the listed phases, one from Alexandria.", "No lower state came from starting with parallel or opposed spins."]}, "run_times": {"relaxation_and_ground_state": ["The learned potential PET-OMat, first guess at the structure, which DFT may not use (8 atoms): 10 s on 4 vCPUs (AMD EPYC).", "r²SCAN+rVV10 single point, 8 runs (8 atoms): from 9 s (256 k-points, light settings) to 22 s (256 k-points, spin-polarised, light settings) on 4 vCPUs (AMD EPYC), summing to 2.1 min.", "r²SCAN+rVV10 single point, 2 runs (16 atoms, 128 k-points, spin-polarised, light settings): 10 to 16 s each on 16 vCPUs (AMD EPYC).", "r²SCAN+rVV10 relaxation, 2 runs (8 atoms): 9 s (288 k-points, 7 steps) and 14 s (675 k-points, 6 steps) on 16 vCPUs (AMD EPYC).", "r²SCAN+rVV10 single point with band energies (8 atoms, 512 k-points, bands at 157 k-points): 12 s on 16 vCPUs (AMD EPYC).", "r²SCAN+rVV10 single point with density of states (8 atoms, 144 k-points, 1,152-point k-mesh for the density of states): 16 s on 4 vCPUs (AMD EPYC).", "r²SCAN+rVV10+SOC single point with density of states (8 atoms, 144 k-points, 1,152-point k-mesh for the density of states): 18 s on 16 vCPUs (AMD EPYC).", "Together these used 31 vCPU-minutes."]}}